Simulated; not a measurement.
{"formula": "Sc4GeBiSe2", "space_group": "P2/m", "property": "Bader charges", "method": {"name": "r²SCAN, with Bader's analysis of the density", "program": "our DFT code", "known_error": "In our tests on over 100 crystals, our DFT code's and VASP's mean charges of an element differed by 0.01 e in the median, and by about 0.3 e at most, in perchlorates, where our DFT code's match a calculation with all the electrons."}, "notes": ["Sites are numbered by element in the order of the structure's list, and are given only where an element's atoms differ by 0.05 e or more.", "A Bader charge is not an oxidation state: in a salt it's usually smaller, and in an alloy it also counts how the atoms share the space.", "Our own script averages the atoms' charges, and gives any maximum of the density on a bond between two like atoms of a non-metal or metalloid to those atoms.", "Electrons between the atoms, as in an electride, count as an atom's unless the density has a maximum there.", "The values leave out spin–orbit coupling."], "values": {"mean_charges_e": {"Sc": 1.6, "Ge": -1.94, "Bi": -1.52, "Se": -1.47}, "charges_of_unlike_sites_e": {"Se1": -1.51, "Se2": -1.44}, "mean_basin_volumes_Å3": {"Sc": 11.9, "Ge": 32.1, "Bi": 36.8, "Se": 31.2}}, "structure": {"cell": {"a": 6.895, "b": 3.966, "c": 6.923, "beta": 109.26}, "sites": [["Sc", "2m", 0.2539, 0, 0.7703], ["Sc", "2n", 0.2429, 0.5, 0.2322], ["Ge", "1a", 0, 0, 0], ["Bi", "1f", 0, 0.5, 0.5], ["Se", "1e", 0.5, 0.5, 0], ["Se", "1g", 0.5, 0, 0.5]], "relaxed_in": "r²SCAN", "starting_structure": "a calculated one from the Alexandria database"}, "ground_state": {"method": "r²SCAN", "program": "our DFT code", "energy_above_hull_meV_per_atom": 62, "magnetic_order": "none"}, "run_times": {"this_property": ["Our DFT code, r²SCAN single point with Bader charges (8 atoms, 490 k-points): 11 s on 16 vCPUs (AMD EPYC)."]}}